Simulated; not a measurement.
{"material": "amorphous SiO₂/largely crystalline HfO₂ with an oxide layer of 75% Li and 25% W", "family": "dipole layers between amorphous silica and largely crystalline hafnia", "design": {"dopant": "Li", "codopant": "W", "share": 25}, "added_cations_1e14_per_cm2": {"Li": 5.44, "W": 1.81}, "method": "Learned potentials made this structure. NEP89 quenched the two films, and PET-MAD relaxed them, and then, with every mass set to 25 u, melted the middle of the stack at 5000 K, held it at 3200 K for 4.5 ps, cooled it to 1400 K in 9 ps and then to 100 K, and relaxed it. r²SCAN at 500 eV (PAW, Γ point, dipole correction) then relaxed it for up to 12 steps, towards 0.12 eV/Å. Atoms tagged 0 stayed where the potentials put them, and those tagged 2 moved as one body. The undoped stacks' and crystalline oxides' values were calculated beforehand in the DFT code, with the same PAW files. A threshold shift is the vacuum step of a blank, which is the same stack with a layer of HfO₂, less this stack's.", "check_against_measurements": "This method missed its check: for six elements, differences between mean shifts were 0.32 V off, where 0.25 was allowed and predicting no change gives 0.44. That supports a large change's direction, and not its size. The other quantities are unchecked. No measured shift was compared for Li. No measured shift was compared for W.", "limits": "There is no silicon channel, gate metal or fixed charge, and the layer was put at the interface by hand. The potentials have no explicit long-range electrostatics. PET-MAD's energies favour large dipoles more than r²SCAN's do, so it probably exaggerates differences between layers. The slab's free faces can set its gap. The melt's height is fixed by an assumed volume for each oxide, which the added thickness mostly repeats.", "note": "This is one small glass. Its step scatters from glass to glass by 0.6 to 1.2 V, depending on the layer, so only the mean of many is a prediction. A state's shares are as the DFT code divides it among the atoms, and another division would give other shares.", "zero_of_the_shifts": "The blank only adds HfO₂ to HfO₂, which should shift nothing, yet its vacuum step lies 0.26 ± 0.05 V from that of the stack with no layer, for an unknown cause. So the zero of these shifts is unsure by about that much, and those from the blank were mostly more negative than the measured ones.", "threshold_shift_of_all_cells_V": {"mean": -0.741, "standard_error": 0.079, "cells": 127, "mean_from_the_stack_with_no_layer": -0.474}, "r2SCAN": {"vacuum_step_hafnia_less_silica_eV": 0.295, "slab_gap_eV": 3.058, "highest_filled_state_shares": {"Si": 0.0, "O": 0.95, "Hf": 0.05, "W": 0.0, "Li": 0.0}, "lowest_empty_state_shares": {"Si": 0.02, "O": 0.37, "Hf": 0.03, "W": 0.58, "Li": 0.01}, "threshold_shift_V": -2.078, "largest_force_left_eV_per_angstrom": 0.119, "dopants": {"Li": {"effective_coordination_number": 3.24, "oxygen_bond_angstrom": 1.975, "share_of_its_oxygens_on_Si": 0.42, "share_of_its_oxygens_on_Hf": 0.53}, "W": {"effective_coordination_number": 4.67, "oxygen_bond_angstrom": 1.858, "share_of_its_oxygens_on_Si": 0.45, "share_of_its_oxygens_on_Hf": 0.36}}, "Si_O_Si_bridges": 41, "oxygens_on_one_Si": 14, "O_O_bonds": 0}, "structure_from_the_learned_potentials": {"cell_angstrom": [10.5, 10.5, 28.0], "elements": "Si Si Si O O Si O Si O O O O O Si O Si O Si O O O Si O O Si O O O O O Si Si Si O Si Si O Si O O O O Si O Si O O O O O Si Si O O O Si Si O O O Si O O Si O O O O O O O O O O Hf O Hf Hf Hf O O Hf O O O O O O Hf Hf O Hf Hf O O Hf Hf O O Hf Hf Hf O O O Hf O Hf O Hf Hf O O O O O Hf O O Hf O O O O O O O O O O Hf O O O O O Hf O O Hf O O O Hf W O O O W Li O Li O O Li O Li O Li Li O", "tags": "01111111100001010101110111110010001100111110011111000000000100001001011121112222112112211221212212122121211122121112112211112121121122212122222111111111111111111", "positions_angstrom": [[6.223, 4.49, 6.436], [8.362, 6.02, 13.673], [9.507, 5.947, 10.723], [4.516, 1.473, 14.762], [5.94, 3.29, 10.399], [2.55, 5.382, 9.792], [1.302, 4.786, 8.941], [7.167, 10.119, 9.406], [2.369, 4.918, 11.358], [4.187, 0.811, 5.786], [7.568, 8.087, 5.888], [6.368, 3.982, 7.964], [7.666, 4.291, 5.689], [10.048, 7.471, 15.63], [9.73, 7.758, 7.369], [4.056, 1.736, 13.249], [4.166, 2.169, 7.98], [8.007, 9.826, 18.056], [9.373, 4.705, 7.623], [5.995, 5.936, 9.98], [2.996, 0.589, 12.739], [5.284, 6.859, 13.219], [4.89, 8.663, 6.241], [8.116, 1.969, 15.386], [5.892, 1.767, 10.94], [5.07, 8.267, 12.548], [8.338, 6.72, 9.943], [5.334, 9.404, 15.795], [3.679, 10.112, 8.079], [10.27, 10.38, 7.096], [5.548, 4.484, 9.346], [9.988, 9.17, 8.11], [6.169, 7.696, 6.697], [6.127, 0.39, 8.261], [6.849, 7.29, 9.75], [3.23, 4.8, 12.758], [9.416, 6.224, 5.339], [9.2, 7.764, 5.834], [0.212, 7.026, 10.583], [3.938, 4.732, 9.2], [9.196, 7.278, 14.271], [1.695, 9.205, 11.299], [1.375, 8.13, 10.104], [8.571, 9.499, 8.787], [10.389, 3.931, 8.636], [6.759, 8.823, 10.438], [9.706, 4.321, 10.136], [9.117, 5.562, 12.256], [2.565, 7.043, 9.727], [5.541, 1.69, 12.504], [9.216, 4.729, 5.993], [3.746, 9.859, 6.459], [6.428, 7.874, 8.32], [5.076, 3.48, 5.831], [2.205, 9.547, 5.919], [0.645, 10.102, 5.763], [0.906, 2.618, 6.094], [0.977, 9.071, 8.73], [0.717, 1.18, 5.291], [6.905, 6.644, 13.329], [3.995, 2.358, 6.36], [5.842, 6.102, 6.398], [2.51, 2.918, 5.968], [4.596, 0.791, 8.742], [4.572, 1.0, 10.315], [0.59, 2.769, 7.714], [10.373, 3.712, 5.417], [3.391, 3.2, 13.032], [10.183, 8.895, 5.068], [4.669, 5.519, 12.504], [9.319, 6.807, 16.89], [2.497, 8.396, 14.085], [9.755, 4.563, 21.11], [3.044, 5.903, 16.973], [8.175, 3.684, 16.382], [4.596, 3.202, 19.099], [1.006, 0.428, 21.403], [6.255, 8.337, 22.5], [2.751, 3.09, 22.502], [6.255, 9.81, 21.11], [5.898, 6.174, 17.111], [6.3, 2.132, 18.77], [6.254, 1.838, 20.917], [0.406, 1.474, 11.487], [4.455, 5.794, 19.258], [4.503, 1.794, 22.875], [1.005, 1.798, 22.875], [4.48, 0.61, 19.294], [9.368, 0.26, 15.007], [9.754, 3.092, 22.502], [2.756, 9.813, 21.116], [9.857, 7.088, 18.819], [6.252, 3.089, 22.502], [2.532, 5.538, 14.0], [1.005, 7.046, 22.876], [9.758, 8.341, 22.504], [4.509, 9.84, 17.6], [2.755, 1.841, 20.917], [4.347, 8.285, 18.849], [4.504, 0.427, 21.402], [4.502, 5.675, 21.395], [0.982, 9.918, 17.557], [6.258, 7.087, 20.913], [3.069, 3.21, 17.08], [8.0, 1.794, 22.873], [10.012, 2.221, 18.601], [10.015, 3.625, 17.05], [2.847, 2.042, 18.778], [8.006, 7.044, 22.869], [1.004, 5.68, 21.399], [6.158, 7.062, 18.819], [1.001, 4.241, 22.928], [6.189, 3.504, 17.002], [0.99, 5.886, 19.177], [5.847, 0.924, 17.25], [4.503, 4.235, 22.923], [4.555, 4.548, 17.532], [10.438, 9.068, 15.796], [9.761, 1.843, 20.918], [2.755, 8.339, 22.502], [7.648, 10.322, 13.964], [10.233, 0.915, 16.968], [9.375, 9.06, 18.418], [8.099, 3.028, 18.541], [8.003, 4.236, 22.924], [8.014, 6.24, 19.264], [9.757, 9.813, 21.115], [1.001, 0.603, 19.226], [10.099, 9.766, 13.021], [6.254, 4.56, 21.11], [2.725, 7.063, 18.655], [1.193, 3.14, 19.01], [4.506, 7.042, 22.869], [2.753, 7.09, 20.915], [9.765, 7.092, 20.916], [2.763, 0.466, 17.274], [8.003, 5.675, 21.398], [1.147, 8.32, 18.748], [2.751, 4.563, 21.113], [8.004, 0.425, 21.402], [4.507, 9.484, 22.927], [8.003, 9.485, 22.928], [1.007, 9.489, 22.932], [6.333, 0.545, 15.3], [2.75, 7.116, 15.23], [0.956, 6.68, 15.54], [8.27, 4.818, 14.706], [7.992, 10.124, 16.46], [1.006, 0.25, 12.582], [5.985, 7.596, 15.859], [7.911, 0.56, 19.137], [10.174, 3.212, 11.704], [6.677, 8.908, 18.234], [0.759, 1.098, 14.198], [6.772, 9.215, 12.546], [2.788, 8.373, 16.735], [3.46, 9.123, 12.46], [7.204, 0.858, 10.527], [1.254, 4.368, 17.519], [2.977, 1.841, 15.856], [4.617, 6.852, 14.747]]}, "structure_after_r2SCAN": {"cell_angstrom": [10.5, 10.5, 28.0], "elements": "Si Si Si O O Si O Si O O O O O Si O Si O Si O O O Si O O Si O O O O O Si Si Si O Si Si O Si O O O O Si O Si O O O O O Si Si O O O Si Si O O O Si O O Si O O O O O O O O O O Hf O Hf Hf Hf O O Hf O O O O O O Hf Hf O Hf Hf O O Hf Hf O O Hf Hf Hf O O O Hf O Hf O Hf Hf O O O O O Hf O O Hf O O O O O O O O O O Hf O O O O O Hf O O Hf O O O Hf W O O O W Li O Li O O Li O Li O Li Li O", "tags": "01111111100001010101110111110010001100111110011111000000000100001001011121112222112112211221212212122121211122121112112211112121121122212122222111111111111111111", "positions_angstrom": [[6.223, 4.49, 6.436], [8.335, 5.756, 13.563], [9.508, 5.896, 10.693], [4.521, 1.251, 14.666], [5.981, 3.292, 10.402], [2.536, 5.308, 9.733], [1.301, 4.812, 8.821], [7.18, 10.13, 9.395], [2.225, 4.663, 11.241], [4.187, 0.811, 5.786], [7.568, 8.087, 5.888], [6.368, 3.982, 7.964], [7.666, 4.291, 5.689], [10.026, 7.183, 15.426], [9.73, 7.758, 7.369], [4.146, 1.5, 13.136], [4.166, 2.169, 7.98], [8.026, 9.43, 17.818], [9.373, 4.705, 7.623], [5.964, 5.938, 9.926], [3.188, 0.29, 12.605], [5.268, 6.525, 12.999], [4.89, 8.663, 6.241], [8.155, 1.667, 15.223], [5.975, 1.761, 10.919], [5.133, 7.932, 12.303], [8.303, 6.695, 9.989], [5.341, 9.082, 15.533], [3.679, 10.112, 8.079], [10.27, 10.38, 7.096], [5.553, 4.468, 9.353], [9.988, 9.17, 8.11], [6.169, 7.696, 6.697], [6.127, 0.39, 8.261], [6.826, 7.295, 9.764], [3.205, 4.493, 12.59], [9.416, 6.224, 5.339], [9.2, 7.764, 5.834], [0.202, 6.974, 10.492], [3.938, 4.67, 9.186], [9.007, 7.102, 14.174], [1.745, 9.09, 11.253], [1.382, 8.061, 10.062], [8.571, 9.499, 8.787], [10.389, 3.931, 8.636], [6.763, 8.845, 10.418], [9.756, 4.284, 10.113], [9.233, 5.455, 12.21], [2.579, 6.962, 9.722], [5.672, 1.585, 12.481], [9.216, 4.729, 5.993], [3.746, 9.859, 6.459], [6.428, 7.874, 8.32], [5.076, 3.48, 5.831], [2.205, 9.547, 5.919], [0.645, 10.102, 5.763], [0.906, 2.618, 6.094], [0.977, 9.071, 8.73], [0.717, 1.18, 5.291], [6.858, 6.192, 13.092], [3.995, 2.358, 6.36], [5.842, 6.102, 6.398], [2.51, 2.918, 5.968], [4.596, 0.791, 8.742], [4.627, 1.021, 10.306], [0.59, 2.769, 7.714], [10.373, 3.712, 5.417], [3.399, 2.896, 12.771], [10.183, 8.895, 5.068], [4.579, 5.253, 12.223], [9.377, 6.438, 16.682], [2.557, 8.018, 13.826], [9.781, 4.13, 20.87], [3.048, 5.526, 16.728], [8.193, 3.379, 16.232], [4.6, 2.802, 18.864], [1.032, -0.004, 21.164], [6.28, 7.904, 22.26], [2.776, 2.657, 22.263], [6.28, 9.378, 20.871], [5.933, 5.766, 16.858], [6.327, 1.752, 18.564], [6.28, 1.405, 20.678], [0.756, 1.532, 11.546], [4.484, 5.382, 19.007], [4.528, 1.361, 22.636], [1.03, 1.366, 22.636], [4.491, 0.198, 19.06], [9.374, -0.021, 14.838], [9.78, 2.659, 22.263], [2.782, 9.38, 20.877], [9.891, 6.696, 18.602], [6.277, 2.656, 22.262], [2.528, 5.117, 13.877], [1.03, 6.614, 22.636], [9.783, 7.908, 22.265], [4.529, 9.458, 17.369], [2.781, 1.408, 20.677], [4.375, 7.875, 18.574], [4.53, -0.006, 21.162], [4.528, 5.242, 21.156], [0.989, 9.543, 17.351], [6.283, 6.654, 20.674], [3.062, 2.81, 16.846], [8.026, 1.361, 22.634], [10.024, 1.845, 18.412], [10.025, 3.262, 16.875], [2.864, 1.642, 18.549], [8.031, 6.611, 22.629], [1.03, 5.247, 21.16], [6.193, 6.643, 18.571], [1.026, 3.808, 22.689], [6.202, 3.096, 16.787], [1.018, 5.479, 18.931], [5.893, 0.524, 17.068], [4.529, 3.802, 22.684], [4.555, 4.131, 17.285], [10.454, 8.757, 15.581], [9.786, 1.41, 20.679], [2.781, 7.906, 22.263], [7.65, 10.046, 13.776], [10.241, 0.56, 16.778], [9.397, 8.668, 18.186], [8.109, 2.673, 18.37], [8.028, 3.803, 22.685], [8.043, 5.826, 19.019], [9.783, 9.38, 20.876], [1.016, 0.204, 19.007], [10.117, 9.798, 12.814], [6.279, 4.128, 20.871], [2.747, 6.652, 18.443], [1.219, 2.738, 18.813], [4.532, 6.609, 22.629], [2.779, 6.657, 20.676], [9.791, 6.66, 20.677], [2.774, 0.064, 17.051], [8.029, 5.242, 21.158], [1.179, 7.92, 18.502], [2.777, 4.13, 20.874], [8.03, -0.008, 21.163], [4.532, 9.051, 22.688], [8.029, 9.052, 22.688], [1.032, 9.056, 22.693], [6.342, 0.249, 15.118], [2.731, 6.765, 15.021], [0.91, 6.378, 15.19], [8.318, 4.536, 14.568], [8.014, 9.771, 16.23], [1.166, 0.143, 12.529], [5.966, 7.244, 15.646], [7.931, 0.158, 18.9], [11.068, 3.453, 11.61], [6.713, 8.487, 17.966], [1.071, 0.783, 14.226], [6.779, 8.977, 12.458], [2.782, 7.991, 16.477], [3.53, 8.848, 12.345], [7.285, 0.891, 10.456], [1.268, 3.955, 17.315], [2.779, 1.426, 15.607], [4.613, 6.495, 14.515]]}, "run_times": ["melt and quench of 2 cells with the learned potential PET-MAD, 64 runs (161 atoms): 2,930 to 5,419 s each on 4 vCPUs (AMD EPYC, Intel Xeon).", "r²SCAN relaxation, 127 runs (161 atoms): 95 to 744 s each on 16 vCPUs (AMD EPYC, Intel Xeon).", "HSE06 single point, 4 runs (161 atoms): 447 to 603 s each on 16 vCPUs (AMD EPYC, Intel Xeon)."]}